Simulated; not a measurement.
{"formula": "Mn2Pd3Au3", "space_group": "Immm", "property": "orbital make-up of the electronic states", "method": {"name": "r²SCAN, with Löwdin's projections of the states", "program": "our DFT code", "known_error": "In our tests on 61 crystals, our DFT code and VASP agreed within 0.05 eV on a centre and 1 point on a share nine times in ten, but another choice of orbitals often changes a share by 10 to 60% of itself, and typically moves a centre by 0.1 eV, or by 0.3 for an early metal's d and 0.7 for a metal's p."}, "notes": ["Our DFT code projects the states on free atoms' orbitals, made orthogonal by Löwdin's method, and our own script averages over energy, so counts and shares are approximate.", "A shell's centre is the mean energy of the middle 80% of its filled states, over all its element's atoms, and its marks are the means around their 10% and 90% points. Its count includes its share of the bonds, so a formally empty shell has one too.", "Energies are from the Fermi level, and states are counted down to −12 eV. A shell may have gaps between its marks, so its centre is a mean and needn't be a level. Weight in a distant band can pull a mark far out, and the centre too.", "Densities of states are of both spins, and are converged to about 5%, except beside narrow peaks and in dips. Those at the Fermi level are averaged over about 0.1 eV, so beside a steep edge they take in its tail.", "These states are calculated without spin–orbit coupling, which would split Au 5d.", "The remaining notes are on the crystal's structure and ground state.", "r²SCAN can give a metal moments that are too large, or that the real one lacks, and can choose the wrong order."], "caution": "Some of these results are doubtful; see the notes after them.", "structure": {"cell": {"a": 4.701, "b": 4.722, "c": 11.525}, "sites": [["Mn", "4i", 0, 0, 0.248], ["Pd", "2a", 0, 0, 0], ["Pd", "4j", 0.5, 0, 0.3709], ["Au", "2c", 0.5, 0.5, 0], ["Au", "4j", 0.5, 0, 0.131]], "relaxed_in": "r²SCAN", "starting_structure": "a calculated one from the Alexandria database"}, "values": {"filled_shells": {"Mn 3d": {"electrons_per_atom": 5.5, "centre_eV": -3.01, "lower_mark_eV": -5.1, "upper_mark_eV": -1.3}, "Pd 4d": {"electrons_per_atom": 9.5, "centre_eV": -2.39, "lower_mark_eV": -4.8, "upper_mark_eV": -1.0}, "Au 5d": {"electrons_per_atom": 9.7, "centre_eV": -4.52, "lower_mark_eV": -6.0, "upper_mark_eV": -2.1}}, "states_at_the_fermi_level_per_eV_per_atom": 0.25, "mean_states_per_eV_per_atom_in_ranges_from_the_fermi_level": {"−1.5 to 0 eV": 1.04, "−0.3 to 0 eV": 0.36, "0 to 0.3 eV": 0.25, "0 to 1.5 eV": 0.34}, "shares_at_the_fermi_level_percent": {"Pd 4d": 29, "Mn 3d": 15, "Au 5d": 7, "the rest": 49}, "states_at_the_fermi_level_per_eV_per_atom_of_its_element": {"Mn 3d": 0.15, "Pd 4d": 0.19, "Au 5d": 0.045}}, "ground_state": {"method": "r²SCAN", "program": "our DFT code", "energy_above_hull_meV_per_atom": 98, "magnetic_order": "ferromagnetic"}, "notes_on_the_results": {"notes": ["Within 1.5 eV of the Fermi level the density of states, per eV and atom and averaged over about 0.1 eV, is highest (2.19) at −1.20 eV. Within 1.5 eV of the Fermi level it is lowest (0.23) at +0.05 eV.", "The rest of the states lies in shells that aren't named, such as most elements' outer s, or in no orbital, as between the atoms. At the Fermi level it is so large that the named shells are a poor description. Most metals' empty p shells aren't projected on, so their neighbours' counts and shares take in part of that weight.", "The remaining notes are on the crystal's structure and ground state.", "The crystal lies 98 meV per atom above another structure of this formula, one from our own calculations in space group Cmmm."]}, "run_times": {"this_property": ["Our DFT code, r²SCAN single point with density of states (8 atoms, 8×8×8 k-mesh, 15×15×15 k-mesh for the density of states, spin-polarised): 65 s on 16 vCPUs (AMD EPYC)."]}}